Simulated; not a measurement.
{"formula": "MgZr2Sn", "space_group": "I4/mmm", "property": "Mössbauer parameters", "of": {"nucleus": "119Sn"}, "method": {"name": "r²SCAN", "program": "dft", "known_error": "In our tests its isomer shifts missed 27 measured ones by 0.12 mm/s on average, and its splittings were typically a quarter off, and too large for tin(II)."}, "notes": ["The parameters are for atoms at rest. Velocities are for the γ ray of 23.87 keV. The splitting has the sign of eQVzz, for the excited level's tabulated quadrupole moment Q of −132 mb (Stone, IAEA, INDC(NDS)-0833, 2021).", "The isomer shift is against CaSnO₃ or SnO₂, from the density at the nucleus by a straight line that is fitted to the measured shifts of 27 sites. How well it ranks similar crystals hasn't been tested.", "Spin–orbit coupling is left out, which can move the gradients at and beside Sn. In our tests it moved some heavy elements' by next to nothing, and Bi's in Bi₂Se₃ by over half."], "values": {"sites": {"Sn": {"isomer_shift_mm_per_s": 1.55, "quadrupole_splitting_mm_per_s": 0.54, "Vzz_1e21_V_per_m2": -6.53, "asymmetry": 0, "Vzz_axis": "along c"}}}, "structure": {"cell": {"a": 4.363, "c": 9.109}, "sites": [["Mg", "2a", 0, 0, 0], ["Zr", "4d", 0, 0.5, 0.25], ["Sn", "2b", 0, 0, 0.5]], "relaxed_in": "r²SCAN", "starting_structure": "a calculated one from the Alexandria database"}, "ground_state": {"method": "r²SCAN", "program": "dft", "energy_above_hull_meV_per_atom": 66, "magnetic_order": "none"}, "notes_on_the_results": {"notes": ["By Löwdin's projections, Sn's valence shell holds 1.41 s and 3.52 p electrons, of which the p orbital along the axis of Vzz holds 1.16 electrons, and the two across it 1.18 each on average. These counts move charge from anions to cations, so they compare only between sites with like neighbours, and to about 0.03 electron. In our tests an imbalance of under 0.2 electron followed the gradient poorly. In a few test crystals an s electron was worth about +3.6 mm/s of shift, and a p electron −0.4."]}, "run_times": {"this_property": ["r²SCAN single point with electric field gradients (4 atoms, 11,664 k-points): 13 s on 16 vCPUs (AMD EPYC).", "r²SCAN single point with electric field gradients (4 atoms, 4,800 k-points): 21 s on 4 vCPUs (AMD EPYC).", "r²SCAN single point (4 atoms, 15×15×15 k-mesh): 21 s on 4 vCPUs (AMD EPYC).", "Together these used 6.3 vCPU-minutes."]}}